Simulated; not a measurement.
{"formula": "CrF4", "space_group": "C2/c", "property": "lattice thermal conductivity", "of": {"temperature_K": 600}, "method": {"name": "the phonons' Boltzmann equation with three-phonon, four-phonon and isotope scattering but none by spins, and wave-like tunnelling between branches, on forces from r²SCAN+U+rVV10", "program": "The DFT code, phono3py 4.13 and FourPhonon 1.3, with our own scripts for the force constants", "known_error": "Our test against measurement left out runs that failed such a check."}, "notes": ["The forces are those of the antiferromagnetic state that was calculated, at 0 K. Heat that the spins carry is left out, and so is their scattering of phonons. That scattering would lower the lattice's part, above all where the spins are disordered. In our test at 300 K, MnF₂, MnO and MnTe, and NiO and Fe₂O₃ with a U, came out at 0.7 to 1.4 times their measured conductivities, but Cr₂O₃ at 3.4 times.", "An element's sites are numbered in the order in which the structure lists them.", "Wavevectors q are in the reciprocal axes of the conventional cell.", "The remaining notes are on the crystal's structure and ground state.", "In our tests on five chlorides and bromides, the gap in r²SCAN with a U was up to 1.5 eV too narrow. We have tested no fluoride, whose gap may be several eV too narrow.", "r²SCAN+U+rVV10 can choose the wrong magnetic order, or give one to a crystal that really has none."], "caution": "Some of these results are doubtful; see the notes after them.", "values": {"conductivity_W_per_m_K": null}, "structure": {"cell": {"a": 14.182, "b": 9.485, "c": 7.118, "beta": 102.51}, "sites": [["Cr", "8f", 0.0028, 0.2398, 0.4971], ["Cr", "8f", 0.1913, 0.4978, 0.6156], ["F", "4e", 0, 0.3174, 0.25], ["F", "4e", 0, 0.8222, 0.25], ["F", "8f", 0.0664, 0.1008, 0.103], ["F", "8f", 0.0669, 0.4106, 0.6058], ["F", "8f", 0.109, 0.3503, -0.0011], ["F", "8f", 0.1143, 0.1683, 0.5101], ["F", "8f", 0.1855, 0.4298, 0.3617], ["F", "8f", 0.2098, 0.0976, 0.8906], ["F", "8f", 0.2443, 0.346, 0.7133]], "relaxed_in": "r²SCAN+U+rVV10 (U = 1 eV on Cr)", "starting_structure": "a measured one from the Crystallography Open Database"}, "ground_state": {"method": "r²SCAN+U+rVV10", "program": "dft", "energy_above_hull_meV_per_atom": 0, "magnetic_order": "antiferromagnetic"}, "notes_on_the_results": {"notes": ["The conductivity isn't settled, since much of the heat would pass by tunnelling between modes, which this method overestimates in a crystal of weakly bound layers, chains or molecules.", "The solution itself came to 1.43 W/(m K), as a mean over directions. That and the figures below may be far off, and count as no values. The force constants were fitted to the forces in 70 randomly displaced supercells, with Born charges found by perturbation theory with PBEsol+U, on the crystal as relaxed in that, with a U of 2.8 eV on Cr.", "By direction, the solution came to 0.85 W/(m K) along a, 0.78 along b and 2.73 along c, and its principal values are 0.78, 0.78 and 2.73. The lowest lies 1° from the normal to b and c. The lowest isn't settled, since much of it is tunnelling between modes, which this method overestimates across weakly bound layers or chains.", "The heat capacity is 3.29 MJ/(m³ K). In displacements as large as classical thermal motion's, the cubic forces are 24% of the harmonic ones. The strongest bonds set that figure, which says little of a loosely held atom. Over all the modes, most of which carry little heat, the phonons' widths are on average 6.7% of their frequencies, and would be 4.3% without four-phonon scattering. Four-phonon collisions make 22% of the scattering of those that carry the heat.", "Half of the heat is carried by phonons below 65 cm⁻¹, and nine tenths below 465, in a spectrum that reaches 823 and whose widest gap runs from 661 to 732. Half is carried by free paths of over 3.6 nm, in modes that hold 1.3% of the heat capacity. Half is carried by phonons that are faster than 2.5 km/s, and half by those that live longer than 1.3 ps. These medians follow whichever modes still carry the heat, so more scattering can raise them.", "By frequency, in steps of 100 cm⁻¹ from zero, the shares of the heat are 68, 7, 1, 6, 10 and 5%, with 2% above 600. By branch, counted from the lowest at each wavevector, the first 6 carry 16, 16, 14, 13, 4 and 2%, and the other 114 together 35%.", "These are the 8 modes with the largest shares of the heat on this mesh of 150 wavevectors, each with its number of equivalent wavevectors, its frequency, speed and lifetime, and their joint share: branch 3 at q = (0, 1/5, 1/5), ×4, 59 cm⁻¹, 5.2 km/s, 1.7 ps, 2.2%; branch 3 at q = (0, 0, 1/5), ×2, 58 cm⁻¹, 5.5 km/s, 2.1 ps, 2.0%; branch 1 at q = (0, 0, 1/5), ×2, 18 cm⁻¹, 2.3 km/s, 11 ps, 1.9%; branch 2 at q = (0, 1/5, 1/5), ×4, 32 cm⁻¹, 3.0 km/s, 4.1 ps, 1.8%; branch 2 at q = (0, 0, 1/5), ×2, 24 cm⁻¹, 2.5 km/s, 8.7 ps, 1.8%; branch 3 at q = (0, 1/5, 0), ×2, 26 cm⁻¹, 3.5 km/s, 6.6 ps, 1.8%; branch 4 at q = (1/3, 1/5, 1/5), ×4, 64 cm⁻¹, 5.1 km/s, 1.6 ps, 1.6%; branch 3 at q = (1/3, 0, −1/5), ×2, 59 cm⁻¹, 5.3 km/s, 2.0 ps, 1.6%. The modes nearest Γ also stand for the longer waves that the mesh misses, so their shares, and those of the lowest frequencies, depend on the mesh. The four-phonon rates are sampled at random, so the lifetime and share of a mode that is scattered mostly that way can be far off.", "It would be 20% higher without four-phonon scattering, the same with one isotope of each element, and 1% lower by relaxation times, which treat every collision as resisting the flow. Tunnelling between modes gives 42% of it, or 0.61 W/(m K), which is left out of the shares of the heat above. Our own correction for the longest sound waves, which phono3py's mesh samples poorly, gives 7% of the conductivity. In grains of 100 nm, whose walls scatter every phonon, it is 1.38 W/(m K), or 97% as much. That includes 0.61 W/(m K) of tunnelling, which was calculated again with the walls' scattering added to the modes' widths. Of the heat in those grains, tunnelling aside, half is carried below 68 cm⁻¹ and nine tenths below 471, and the lowest three branches carry 43%. Tunnelling isn't calculated again for the mean values without four-phonon scattering and with one isotope of each element, but is held at 0.61 W/(m K).", "By the fitted force constants, the lowest optical mode at Γ is 65 cm⁻¹, with 54% of its kinetic energy on F (12% on F6) and 46% on Cr (26% on Cr1 and 20% on Cr2); and the lowest mode of the waves that double the cell, at q = (1/2, 1/2, 0), is 31 cm⁻¹, moving the atoms mostly along c, with 58% of its kinetic energy on F and 42% on Cr (21% on Cr2 and 20% on Cr1). Under 40 cm⁻¹ the fit can be off by tens of cm⁻¹, and can hide a weak instability. A mode can be low because its atoms are heavy, so these shares needn't show which atom is held most loosely.", "At 600 K its phonons are strongly damped. Heat then also shifts their frequencies, which is left out, and can change the value by a third or more.", "A separate calculation of its harmonic spectrum, by frozen waves, found no imaginary mode at its own wavevectors.", "The remaining notes are on the crystal's structure and ground state.", "Its volume ends 6% smaller than in the measured structure from which it began. The calculation leaves out thermal and zero-point expansion."]}, "run_times": {"this_property": ["Drawing of randomly displaced supercells: 6 s on 4 vCPUs (AMD EPYC).", "r²SCAN+U+rVV10 single point, 74 runs (spin-polarised): from 30 s (120 atoms, 4 k-points) to 13 min (200 atoms, 12 k-points) on 16 vCPUs, summing to 2.9 h.", "PBEsol+U single point, 2 runs (40 atoms, 24 k-points, spin-polarised): 18 s each on 16 vCPUs (AMD EPYC).", "PBEsol+U search for the lowest filling of the orbitals (40 atoms, 6 k-points, spin-polarised, light settings): 2.2 min on 4 vCPUs (AMD EPYC).", "PBEsol+U relaxation, 3 runs (40 atoms, spin-polarised): from 21 s (24 k-points, 2 steps) to 60 s (24 k-points, 11 steps) on 16 vCPUs (AMD EPYC), summing to 2.1 min.", "PBEsol+U single point with band energies, 2 runs (40 atoms, 75 k-points, spin-polarised): 88 s (bands at 100 k-points) and 1.7 min (bands at 120 k-points) on 16 vCPUs (AMD EPYC).", "PBEsol+U DFPT permittivity and Born charges with their ground state (40 atoms, 45 k-points, further k-points of its own for the field's response, spin-polarised): 3.8 min on 16 vCPUs (AMD EPYC).", "phono3py and FourPhonon, phonon Boltzmann transport with three-phonon scattering and randomly sampled four-phonon processes, after a fit of force constants to given forces (40 atoms, 150 three-phonon q-points): 23 min on 16 vCPUs (AMD EPYC).", "Together these used 55 vCPU-hours."]}}